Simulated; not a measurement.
{"series": "Guests put into the same voids of amorphous Ru₇₀Ta₃₀, in which only the guest changes", "guest": "Ir", "host": "amorphous Ru₇₀Ta₃₀", "what": "One extra Ir atom, put in turn into each cell's roomiest void and the roomiest that lies 4.5 Å or more from that, and the lowest way that was found out of the place in which it comes to rest. That can be the site of a host atom, which it has pushed away. These are single hops, often uphill or with neighbours moving too, and not a path across the film.", "method": "Plane-wave PAW DFT in our DFT code, in neutral cells at the host's own lattice, with a Gaussian smearing of 0.1 eV and no vibrational terms. r²SCAN relaxed the atoms to about 0.025 eV/Å, and ran climbing-image elastic bands to 0.06, at the one k-point (¼, ¼, ¼) and without the program's default test that a top has only one unstable direction. Its energies are single points with a search for lower electronic states, on a shifted 2×2×2 mesh, with a smooth cutoff centred on 570 eV, and are extrapolated to no smearing. PBEsol and RPBE have the same structures, scaled to the host's volume in that functional, with no relaxation or search of their own, so a very low barrier can come out negative. They start from r²SCAN's state, or for a foreign guest from V to Ni afresh, with a moment on it.", "search": "The learned potential PET-MAD-S 1.6 let the guest fall, up to six times, to any lower state that it found within 2 Å or behind a barrier under 0.3 eV. It then pulled it in up to 16 directions until it rested in a well 2 Å or more away, and relaxed up to six of those paths. r²SCAN ran up to four of the lowest. From r²SCAN's start, another learned potential then made bands to up to 32 points around the guest, and r²SCAN ran up to three of the lowest. Where r²SCAN met a lower start, both searches proposed again from there, for up to six rounds in all. r²SCAN's lowest band from the last start that moves the guest 1.8 Å or more is given, with any that ends in a well preferred. In 1 of the voids a like guest's result pointed to a much lower path or site, so its path, or its whole structure with this guest in its place, was tried too, with more rounds from any lower start. ", "definitions": "The solution energy is the cell's with the guest, less the host's and that of an atom of the guest's element. Where the host relaxed to a lower state once the guest was taken out, that state is the reference (host_settled_by_eV). The barrier is the path's top over its start, and the top over the element is the sum of those two. Any settling of the glass along the path counts in its top and end. An element's reference is its crystal, relaxed in each functional: face-centred cubic Ir. A rate is (kT/h) exp(−barrier/kT), with that prefactor assumed, for a guest that is already at the start. It ignores the hop back, and so is no rate of diffusion. Neighbours lie within 0.45 Å of the sum of the two covalent radii. Charges and volumes are Bader's, and are null where the program warned of unstable basins at or beside the guest, and for Be, whose charges proved erratic. Moments are Hirshfeld's, and in a host that is otherwise no magnet a small one on the cell alone may be an artefact. atoms_near lists those within 3.6 Å of the guest, by their x, y and z from it in Å. band is at the one k-point, and gives each image's distance of the guest from its start in Å, and its energy in eV. Of the other bands, an unfinished one was usually stopped as too high, so its top is no saddle, and one to no well ends under 0.05 eV below its top. band's_warnings are the program's own codes. estimated_change_at_a_relaxed_volume_eV comes from the pressures and the bulk modulus, and isn't included in any value.", "lab_check": "This missed its check. In 16 scored cases in glasses of metals alone, the main method's mean barrier was on average 48% from the measured activation energy of diffusion (Hahn et al., 1987; Dörner and Mehrer, 1991; Sharma et al., 1994; Faupel et al., 2003; Rigoni et al., 2024), and too low in all, where our mark was 20%. So these single hops' barriers and rates shouldn't be taken for those of long-range diffusion. Changes between guests in one glass were off by a mean of 0.18 eV, or 65% of their measured size, and 8 of the 8 over 0.3 eV had the right sign. Ag's mean barrier in CuZr was 32% over a doubtful measurement that we had set aside beforehand. No solution energy was checked.", "known_errors": "Sites differ, so in nitrides and carbides a case's mean solution energy has a standard error of about 0.24 eV (34% of its typical size), and its mean barrier one of 0.23 eV (18%). In other hosts those are 0.16 eV (26%) and 0.18 eV (16%). A missed path leaves a barrier too high, and a missed site leaves a solution energy too high and usually its barrier too low. A settling of the glass that no run exposed counts as binding, and leaves a solution energy too low. The later rounds of the search lowered the first round's top by over 0.1 eV in 161 of 791 voids. In 5% of hops the motion across the top is chiefly the host's, so the barrier of the guest's own step may differ. In 15 cases, a search twice as hard from another seed moved 90 solution energies by a mean of 0.24 eV (31% of their mean size): 22 down and 14 up by over 0.1 eV, and at worst by 2.0. It moved 88 barriers by a mean of 0.29 eV (22% of their mean size): 22 down and 24 up by over 0.1 eV, and at worst by 2.5. It moved those 15 cases' mean barriers by a mean of 0.16 eV (12% of their mean size). Going from the one k-point to the mesh moved 1309 barriers of voids and vacancies by a mean of 0.05 eV (5% of their mean size), and a 3×3×3 mesh then moved 16 voids' barriers by a mean of 0.02 eV (1% of their mean size). VASP's r²SCAN, on the same structures, differed from 23 barriers by a mean of 0.005 eV (0.5% of their mean size). The test of a top's order left 13 voids' barriers unchanged, 12 of them in metallic glasses. Three more, in trial cells of nitrides, gave no comparison, as the repeat found a lower start. No larger cell was tried.", "the_host": {"cells": "3 periodic cells with no surface, chosen from four or five for a low energy and no strong Bragg peak, though so small a cell can be partly ordered or demixed. Learned potentials quenched them from the melt (NEP89, under 1 GPa, at about 100 K/ps; PET-MAD-S 1.6 at about 60 K/ps). The learned PET-MAD-S 1.6 annealed each briefly and kept whichever of 460 or more local disturbances, swaps of unlike atoms among them, lowered it, and r²SCAN relaxed it to about zero stress. Such a glass can still settle further, and a deposited film can be more porous, less pure or crystalline.", "atoms_in_a_cell": {"Ru": 70, "Ta": 30}, "in_r²SCAN_without_spin": {"density_g_cm3": 13.65, "one_cell's_rough_bulk_modulus_GPa": 280, "states_at_the_Fermi_level_per_eV_and_atom": 0.82, "mean_Bader_charges_e": {"Ru": -0.55, "Ta": 1.28}}}, "over_the_voids": {"solution_energy_eV": {"count": 6, "mean": {"r²SCAN": -0.51, "PBEsol": -0.54, "RPBE": -0.5}, "r²SCAN's_range": [-0.94, 0.05], "r²SCAN's_standard_error": 0.18, "methods'_agreement_beyond_0.05_eV": {"on_each_member's_sign": {"agree": 4, "disagree": 0, "too_close_to_tell": 2}, "on_each_pair's_order": {"agree": 12, "disagree": 0, "too_close_to_tell": 3}}}, "barrier_eV": {"count": 6, "mean": {"r²SCAN": 2.13, "PBEsol": 2.2, "RPBE": 2.0}, "r²SCAN's_range": [1.41, 3.01], "r²SCAN's_standard_error": 0.27, "methods'_agreement_beyond_0.05_eV": {"on_each_member's_sign": {"agree": 6, "disagree": 0}, "on_each_pair's_order": {"agree": 14, "disagree": 0, "too_close_to_tell": 1}}}, "top_over_the_element_eV": {"count": 6, "mean": {"r²SCAN": 1.62, "PBEsol": 1.66, "RPBE": 1.5}, "r²SCAN's_range": [0.69, 2.89], "r²SCAN's_standard_error": 0.34, "methods'_agreement_beyond_0.05_eV": {"on_each_member's_sign": {"agree": 6, "disagree": 0}, "on_each_pair's_order": {"agree": 15, "disagree": 0}}}}, "voids": [{"cell": 1, "took_the_site_of_a_host_atom": "Ru", "solution_energy_eV": {"r²SCAN": 0.0, "PBEsol": 0.08, "RPBE": 0.01}, "barrier_eV": {"r²SCAN": 2.89, "PBEsol": 2.86, "RPBE": 2.65}, "top_over_the_element_eV": {"r²SCAN": 2.89, "PBEsol": 2.95, "RPBE": 2.66}, "end_over_start_eV": {"r²SCAN": 0.15, "PBEsol": 0.13, "RPBE": 0.14}, "log10_of_the_hop's_rate_per_s": {"100 °C": {"r²SCAN": -26.1, "PBEsol": -25.8, "RPBE": -22.9, "spread": 3.2}, "400 °C": {"r²SCAN": -8.5, "PBEsol": -8.3, "RPBE": -6.7, "spread": 1.8}}, "in_r²SCAN": {"start's_distance_from_the_void_Å": 2.3, "at_the_start": {"neighbours": {"Ru": {"count": 7, "shortest_Å": 2.67, "mean_Å": 2.78}, "Ta": {"count": 5, "shortest_Å": 2.56, "mean_Å": 2.86}}, "charge_e": -1.2, "volume_Å³": 18.7, "moment_μB": 0.0, "atoms_near": "Ta -2.50 -0.39 0.34; Ru 2.65 0.07 0.29; Ru 0.50 -2.36 1.15; Ta 0.99 2.50 -0.09; Ru -1.34 2.02 1.20; Ta -1.30 -0.07 -2.41; Ta 1.27 -1.92 -1.57; Ru 1.64 0.87 -2.09; Ru -0.88 -0.46 2.66; Ru -1.17 -2.49 -0.80; Ru 1.00 1.43 2.36; Ta -2.03 2.64 -1.18; Ta 1.66 -1.02 2.99"}, "host_atoms_displaced_over_1_Å_at_the_start": {"Ru": 2, "Ta": 1}, "rise_in_the_cell's_pressure_on_insertion_GPa": 2.67, "estimated_change_at_a_relaxed_volume_eV": {"solution_energy": -0.12, "barrier": -0.09}, "at_the_top": {"neighbours": {"Ru": {"count": 5, "shortest_Å": 2.55, "mean_Å": 2.69}, "Ta": {"count": 5, "shortest_Å": 2.52, "mean_Å": 2.8}}, "charge_e": -1.12, "volume_Å³": 18.8, "moment_μB": 0.0, "atoms_near": "Ta -2.05 -0.97 -1.10; Ru 0.55 -0.80 2.35; Ru -0.73 1.18 -2.22; Ta 0.65 1.92 1.65; Ru 2.53 -0.28 0.90; Ru 0.30 -1.35 -2.35; Ta 0.77 -2.65 0.10; Ru 1.66 2.07 -1.04; Ta -2.34 1.89 0.40; Ta -2.19 -1.09 1.83; Ru -1.51 1.13 2.88; Ru -0.56 3.45 -0.52; Ru 2.87 -1.47 -1.50"}, "moving_most_across_the_top": "Ru, 2.7 Å from the guest", "at_the_end": {"neighbours": {"Ru": {"count": 8, "shortest_Å": 2.55, "mean_Å": 2.72}, "Ta": {"count": 4, "shortest_Å": 2.67, "mean_Å": 2.96}}, "charge_e": -0.84, "volume_Å³": 17.8, "moment_μB": 0.0}, "jump_Å": 2.77, "neighbours_left_behind": 7, "other_atoms_that_moved_over_1_Å": ["Ru 2.7", "Ru 2.7"], "band": [[0.0, 0.0], [0.5, 0.94], [1.1, 1.52], [1.7, 1.97], [1.6, 1.96], [1.5, 1.91], [1.6, 2.75], [1.9, 2.84], [2.2, 2.15], [2.5, 0.63], [2.8, 0.14]], "other_bands'_tops_eV": ["2.98 (unfinished)", "3.05 (unfinished)", "3.13 (unfinished)", "3.72 (unfinished)", "4.12 (unfinished)"], "moved_with_spin": false, "rise_in_the_cell's_pressure_from_start_to_top_GPa": 0.82}}, {"cell": 1, "took_the_site_of_a_host_atom": "Ru", "solution_energy_eV": {"r²SCAN": 0.05, "PBEsol": 0.14, "RPBE": 0.05}, "barrier_eV": {"r²SCAN": 1.41, "PBEsol": 1.43, "RPBE": 1.31}, "top_over_the_element_eV": {"r²SCAN": 1.45, "PBEsol": 1.56, "RPBE": 1.36}, "end_over_start_eV": {"r²SCAN": 0.62, "PBEsol": 0.61, "RPBE": 0.57}, "log10_of_the_hop's_rate_per_s": {"100 °C": {"r²SCAN": -6.1, "PBEsol": -6.4, "RPBE": -4.8, "spread": 1.6}, "400 °C": {"r²SCAN": 2.6, "PBEsol": 2.5, "RPBE": 3.3, "spread": 0.8}}, "in_r²SCAN": {"start's_distance_from_the_void_Å": 2.0, "at_the_start": {"neighbours": {"Ru": {"count": 9, "shortest_Å": 2.67, "mean_Å": 2.9}, "Ta": {"count": 4, "shortest_Å": 2.63, "mean_Å": 2.77}}, "charge_e": -1.08, "volume_Å³": 18.9, "moment_μB": 0.0, "atoms_near": "Ta -0.61 -1.77 -1.85; Ru 0.70 1.27 2.24; Ru 1.06 -1.36 2.11; Ta 0.48 2.67 -0.22; Ru -1.72 1.81 1.08; Ta 2.66 0.42 0.77; Ru -1.97 -1.93 0.58; Ru -0.70 1.16 -2.50; Ta 1.86 0.62 -2.16; Ru -2.79 0.02 -0.90; Ru -1.26 -0.48 2.66; Ru 2.02 -1.86 -1.56; Ru 0.73 -3.16 0.26"}, "host_atoms_displaced_over_1_Å_at_the_start": {"Ru": 2, "Ta": 1}, "rise_in_the_cell's_pressure_on_insertion_GPa": 2.6, "estimated_change_at_a_relaxed_volume_eV": {"solution_energy": -0.12, "barrier": -0.06}, "at_the_top": {"neighbours": {"Ru": {"count": 7, "shortest_Å": 2.45, "mean_Å": 2.65}, "Ta": {"count": 4, "shortest_Å": 2.69, "mean_Å": 3.01}}, "charge_e": -0.84, "volume_Å³": 18.2, "moment_μB": 0.0, "atoms_near": "Ru -0.87 1.81 1.41; Ru -1.98 -0.65 -1.40; Ru -1.02 -2.39 0.36; Ru 1.75 -1.85 0.64; Ta 1.48 2.18 -0.53; Ru 1.83 0.62 1.93; Ru 0.48 0.64 -2.63; Ru 0.02 -1.24 2.58; Ta 0.48 -2.14 -1.86; Ta -2.82 0.10 1.46; Ta -1.43 2.13 -2.05"}, "moving_most_across_the_top": "Ru, 2.4 Å from the guest", "at_the_end": {"neighbours": {"Ru": {"count": 9, "shortest_Å": 2.59, "mean_Å": 2.82}, "Ta": {"count": 3, "shortest_Å": 2.71, "mean_Å": 2.79}}, "charge_e": -0.9, "volume_Å³": 18.4, "moment_μB": 0.0}, "jump_Å": 2.11, "neighbours_left_behind": 5, "other_atoms_that_moved_over_1_Å": ["Ru 2.4", "Ta 2.1", "Ru 1.8", "Ru 1.4", "Ta 1.4"], "band": [[0.0, 0.0], [0.1, 0.01], [0.2, 0.15], [0.2, 0.63], [0.6, 1.21], [1.2], [1.4, 1.49], [1.6, 1.51], [1.9, 1.28], [2.1, 0.82], [2.1, 0.58]], "other_bands'_tops_eV": ["1.61", "2.31 (unfinished)", "3.69 (unfinished)"], "moved_with_spin": false, "rise_in_the_cell's_pressure_from_start_to_top_GPa": 0.63}}, {"cell": 2, "solution_energy_eV": {"r²SCAN": -0.85, "PBEsol": -0.89, "RPBE": -0.82}, "barrier_eV": {"r²SCAN": 2.08, "PBEsol": 2.13, "RPBE": 1.91}, "top_over_the_element_eV": {"r²SCAN": 1.22, "PBEsol": 1.24, "RPBE": 1.09}, "end_over_start_eV": {"r²SCAN": 0.56, "PBEsol": 0.78, "RPBE": 0.63}, "log10_of_the_hop's_rate_per_s": {"100 °C": {"r²SCAN": -15.2, "PBEsol": -15.9, "RPBE": -12.9, "spread": 3.0}, "400 °C": {"r²SCAN": -2.4, "PBEsol": -2.8, "RPBE": -1.1, "spread": 1.7}}, "in_r²SCAN": {"start's_distance_from_the_void_Å": 0.7, "at_the_start": {"neighbours": {"Ru": {"count": 6, "shortest_Å": 2.6, "mean_Å": 2.72}, "Ta": {"count": 5, "shortest_Å": 2.48, "mean_Å": 2.74}}, "charge_e": -1.21, "volume_Å³": 18.0, "moment_μB": 0.0, "atoms_near": "Ta 1.81 0.30 1.68; Ru -1.69 0.81 -1.80; Ta -1.52 -2.00 -0.84; Ru 0.48 -1.18 -2.32; Ru -2.47 0.63 0.78; Ru 0.71 -2.55 0.36; Ta -1.00 -1.37 2.07; Ta 1.92 1.38 -1.33; Ru 0.12 2.75 -0.08; Ru 2.69 -1.14 -0.65; Ta -0.71 2.08 2.26"}, "host_atoms_displaced_over_1_Å_at_the_start": {"Ru": 1}, "rise_in_the_cell's_pressure_on_insertion_GPa": 2.3, "estimated_change_at_a_relaxed_volume_eV": {"solution_energy": -0.09, "barrier": -0.11}, "at_the_top": {"neighbours": {"Ru": {"count": 5, "shortest_Å": 2.52, "mean_Å": 2.63}, "Ta": {"count": 5, "shortest_Å": 2.57, "mean_Å": 2.87}}, "charge_e": -1.07, "volume_Å³": 19.0, "moment_μB": 0.0, "atoms_near": "Ru -1.30 1.73 1.30; Ru -0.65 2.06 -1.31; Ru 1.68 -0.42 -1.86; Ta -0.28 -2.43 -0.81; Ta 0.18 -0.83 2.45; Ru 1.91 -1.69 0.62; Ta -2.78 0.56 -0.33; Ta -1.12 -0.14 -2.72; Ru -2.18 -1.21 1.58; Ta 2.65 0.98 1.87; Ru 1.02 3.36 0.50"}, "moving_most_across_the_top": "the guest", "at_the_end": {"neighbours": {"Ru": {"count": 6, "shortest_Å": 2.65, "mean_Å": 2.76}, "Ta": {"count": 5, "shortest_Å": 2.65, "mean_Å": 2.69}}, "charge_e": -1.25, "volume_Å³": 18.5, "moment_μB": 0.0}, "jump_Å": 2.47, "neighbours_left_behind": 5, "other_atoms_that_moved_over_1_Å": ["Ta 2.3", "Ru 2.0", "Ta 1.2"], "band": [[0.0, 0.0], [0.1, 0.33], [0.3, 1.2], [0.8, 1.8], [1.5, 2.1], [1.8, 2.05], [2.0, 2.0], [2.3, 1.97], [2.5, 1.2], [2.5, 1.03], [2.5, 0.69]], "other_bands'_tops_eV": ["2.20", "3.08", "2.41 (unfinished)", "3.15 (unfinished)", "3.43 (unfinished)"], "moved_with_spin": false, "rise_in_the_cell's_pressure_from_start_to_top_GPa": 1.07}}, {"cell": 2, "took_the_site_of_a_host_atom": "Ru", "solution_energy_eV": {"r²SCAN": -0.67, "PBEsol": -0.72, "RPBE": -0.64}, "barrier_eV": {"r²SCAN": 3.01, "PBEsol": 3.15, "RPBE": 2.83}, "top_over_the_element_eV": {"r²SCAN": 2.34, "PBEsol": 2.43, "RPBE": 2.19}, "end_over_start_eV": {"r²SCAN": -0.09, "PBEsol": -0.09, "RPBE": -0.08}, "log10_of_the_hop's_rate_per_s": {"100 °C": {"r²SCAN": -27.8, "PBEsol": -29.7, "RPBE": -25.3, "spread": 4.4}, "400 °C": {"r²SCAN": -9.4, "PBEsol": -10.4, "RPBE": -8.0, "spread": 2.4}}, "in_r²SCAN": {"start's_distance_from_the_void_Å": 1.7, "at_the_start": {"neighbours": {"Ru": {"count": 9, "shortest_Å": 2.5, "mean_Å": 2.75}, "Ta": {"count": 3, "shortest_Å": 2.68, "mean_Å": 2.85}}, "charge_e": -0.78, "volume_Å³": 17.4, "moment_μB": 0.0, "atoms_near": "Ru -0.84 -2.33 0.30; Ru -0.29 2.54 0.62; Ru 1.11 -1.13 2.13; Ta 1.93 1.43 -1.19; Ru 0.17 -0.01 -2.71; Ru -1.15 1.87 -1.64; Ru -2.52 0.93 0.53; Ru 1.91 1.38 1.49; Ru -1.47 -0.74 2.34; Ta -2.39 -0.61 -1.55; Ta 1.64 -2.00 -1.41; Ru 3.04 -0.64 0.36"}, "host_atoms_displaced_over_1_Å_at_the_start": {"Ru": 2}, "rise_in_the_cell's_pressure_on_insertion_GPa": 2.27, "estimated_change_at_a_relaxed_volume_eV": {"solution_energy": -0.09, "barrier": -0.1}, "at_the_top": {"neighbours": {"Ru": {"count": 7, "shortest_Å": 2.46, "mean_Å": 2.72}, "Ta": {"count": 3, "shortest_Å": 2.41, "mean_Å": 2.71}}, "charge_e": -0.89, "volume_Å³": 18.2, "moment_μB": 0.0, "atoms_near": "Ta -2.19 -0.96 -0.29; Ru 1.88 -0.63 -1.45; Ru 0.52 0.92 2.32; Ru -0.35 2.54 0.40; Ru -0.03 -2.18 1.54; Ta 2.34 1.34 0.21; Ru -2.04 0.91 1.75; Ru -0.09 -2.69 -1.12; Ru 0.61 2.09 -2.05; Ta -0.58 -0.76 -2.86"}, "moving_most_across_the_top": "the guest", "at_the_end": {"neighbours": {"Ru": {"count": 8, "shortest_Å": 2.55, "mean_Å": 2.66}, "Ta": {"count": 4, "shortest_Å": 2.78, "mean_Å": 2.91}}, "charge_e": -0.92, "volume_Å³": 17.2, "moment_μB": 0.0}, "jump_Å": 2.73, "neighbours_left_behind": 6, "other_atoms_that_moved_over_1_Å": ["Ru 2.6", "Ru 2.5"], "band": [[0.0, 0.0], [0.1, 0.49], [0.5, 2.0], [1.3, 2.89], [2.3, 2.16], [2.7, 0.31], [2.7, -0.09]], "other_bands'_tops_eV": ["3.05", "3.05", "3.48 (unfinished)", "3.62 (unfinished)", "3.78 (unfinished)"], "moved_with_spin": false, "rise_in_the_cell's_pressure_from_start_to_top_GPa": 1.08}}, {"cell": 3, "solution_energy_eV": {"r²SCAN": -0.67, "PBEsol": -0.88, "RPBE": -0.69}, "barrier_eV": {"r²SCAN": 1.8, "PBEsol": 1.82, "RPBE": 1.68}, "top_over_the_element_eV": {"r²SCAN": 1.13, "PBEsol": 0.94, "RPBE": 0.99}, "end_over_start_eV": {"r²SCAN": 1.49, "PBEsol": 1.52, "RPBE": 1.41}, "log10_of_the_hop's_rate_per_s": {"100 °C": {"r²SCAN": -11.4, "PBEsol": -11.7, "RPBE": -9.8, "spread": 1.9}, "400 °C": {"r²SCAN": -0.3, "PBEsol": -0.5, "RPBE": 0.6, "spread": 1.1}}, "in_r²SCAN": {"start's_distance_from_the_void_Å": 1.2, "at_the_start": {"neighbours": {"Ru": {"count": 10, "shortest_Å": 2.61, "mean_Å": 2.72}, "Ta": {"count": 2, "shortest_Å": 2.8, "mean_Å": 3.06}}, "charge_e": -0.59, "volume_Å³": 16.9, "moment_μB": 0.0}, "host_atoms_displaced_over_1_Å_at_the_start": {"Ru": 20, "Ta": 6}, "rise_in_the_cell's_pressure_on_insertion_GPa": 1.9, "estimated_change_at_a_relaxed_volume_eV": {"solution_energy": -0.07, "barrier": -0.03}, "at_the_top": {"neighbours": {"Ru": {"count": 10, "shortest_Å": 2.5, "mean_Å": 2.8}, "Ta": {"count": 2, "shortest_Å": 2.82, "mean_Å": 2.87}}, "charge_e": -0.61, "volume_Å³": 17.5, "moment_μB": 0.0, "atoms_near": "Ru -0.57 1.99 1.40; Ru 2.56 0.27 0.07; Ru -1.75 -1.85 0.54; Ru -1.88 -0.52 -1.76; Ru 1.20 -0.12 -2.36; Ru 1.11 2.32 -0.90; Ta 0.64 -2.14 1.71; Ru 1.07 0.21 2.65; Ta -1.51 -0.15 2.51; Ru -0.96 1.76 -2.33; Ru -0.19 -2.99 -1.04; Ru 2.19 -2.29 -0.43; Ru -3.35 0.34 0.55"}, "moving_most_across_the_top": "Ru, 2.5 Å from the guest", "at_the_end": {"neighbours": {"Ru": {"count": 11, "shortest_Å": 2.68, "mean_Å": 2.88}, "Ta": {"count": 2, "shortest_Å": 2.61, "mean_Å": 2.84}}, "charge_e": -0.72, "volume_Å³": 18.7, "moment_μB": 0.0}, "jump_Å": 2.47, "neighbours_left_behind": 5, "other_atoms_that_moved_over_1_Å": ["Ru 2.8", "Ru 1.8", "Ru 1.8", "Ta 1.7", "Ru 1.4", "Ru 1.0"], "band": [[0.0, 0.0], [0.0, 0.39], [0.1, 0.97], [0.1, 0.92], [0.3, 1.23], [0.8, 1.53], [1.2, 1.65], [1.5, 1.8], [1.9, 1.74], [2.2, 1.77], [2.5, 1.54]], "other_bands'_tops_eV": ["1.81", "2.07 (unfinished)", "2.40 (unfinished)", "2.64 (unfinished)", "2.94 (unfinished)"], "moved_with_spin": false, "rise_in_the_cell's_pressure_from_start_to_top_GPa": 0.42}}, {"cell": 3, "solution_energy_eV": {"r²SCAN": -0.94, "PBEsol": -0.97, "RPBE": -0.91}, "barrier_eV": {"r²SCAN": 1.63, "PBEsol": 1.79, "RPBE": 1.62}, "top_over_the_element_eV": {"r²SCAN": 0.69, "PBEsol": 0.82, "RPBE": 0.71}, "end_over_start_eV": {"r²SCAN": 1.0, "PBEsol": 1.1, "RPBE": 1.0}, "log10_of_the_hop's_rate_per_s": {"100 °C": {"r²SCAN": -9.1, "PBEsol": -11.3, "RPBE": -9.0, "spread": 2.3}, "400 °C": {"r²SCAN": 1.0, "PBEsol": -0.2, "RPBE": 1.0, "spread": 1.2}}, "host_settled_by_eV": {"r²SCAN": 0.26}, "in_r²SCAN": {"start's_distance_from_the_void_Å": 0.6, "at_the_start": {"neighbours": {"Ru": {"count": 6, "shortest_Å": 2.51, "mean_Å": 2.7}, "Ta": {"count": 4, "shortest_Å": 2.49, "mean_Å": 2.67}}, "charge_e": -1.09, "volume_Å³": 17.9, "moment_μB": 0.0, "atoms_near": "Ta -1.31 0.37 -2.09; Ru 0.28 1.97 1.54; Ta -1.62 -2.00 -0.32; Ru -1.98 0.21 1.70; Ru 1.40 -0.75 -2.09; Ru 1.23 -2.33 0.26; Ru 2.48 0.93 0.44; Ta 0.70 -0.64 2.57; Ta 0.67 2.59 -1.05; Ru -2.00 2.38 -0.25; Ru -0.78 -2.73 2.09"}, "host_atoms_displaced_over_1_Å_at_the_start": {"Ru": 6}, "rise_in_the_cell's_pressure_on_insertion_GPa": 2.03, "estimated_change_at_a_relaxed_volume_eV": {"solution_energy": -0.08, "barrier": -0.07}, "at_the_top": {"neighbours": {"Ru": {"count": 7, "shortest_Å": 2.48, "mean_Å": 2.78}, "Ta": {"count": 5, "shortest_Å": 2.69, "mean_Å": 2.95}}, "charge_e": -1.0, "volume_Å³": 18.8, "moment_μB": 0.0, "atoms_near": "Ru 0.13 -1.51 -1.96; Ru 0.93 1.64 1.69; Ru -1.51 1.68 1.21; Ru 0.03 -2.61 0.40; Ta 2.01 0.75 -1.62; Ta -0.52 -0.78 2.61; Ru 2.37 -1.60 -0.20; Ta -0.58 2.66 -1.00; Ta -2.59 0.43 -1.40; Ru 2.02 -0.91 2.15; Ru -0.62 1.15 -3.01; Ta -2.70 -2.07 -0.15"}, "moving_most_across_the_top": "Ru, 2.5 Å from the guest", "at_the_end": {"neighbours": {"Ru": {"count": 7, "shortest_Å": 2.57, "mean_Å": 2.79}, "Ta": {"count": 4, "shortest_Å": 2.6, "mean_Å": 2.78}}, "charge_e": -0.98, "volume_Å³": 18.8, "moment_μB": 0.0}, "jump_Å": 2.46, "neighbours_left_behind": 5, "other_atoms_that_moved_over_1_Å": ["Ru 2.7", "Ru 1.0"], "band": [[0.0, 0.0], [0.2, 0.19], [0.5, 0.42], [0.8, 1.32], [1.2], [1.3, 1.56], [1.6, 1.39], [1.9, 1.18], [2.1, 1.21], [2.3, 1.06], [2.5, 0.92]], "other_bands'_tops_eV": ["2.00", "2.13 (unfinished)", "2.16 (unfinished)", "2.23 (unfinished)", "2.24 (unfinished)"], "moved_with_spin": false, "rise_in_the_cell's_pressure_from_start_to_top_GPa": 0.82}}], "run_times": ["a search for paths on the learned potential PET-MAD-S 1.6 (101 atoms): 2,913 s on 16 vCPUs (Intel Xeon).", "r²SCAN relaxations and elastic bands in our DFT code, for a guest in a void, 6 runs (101 atoms): 1,246 to 5,253 s each on 16 vCPUs (AMD EPYC).", "searches for saddles and their ends with a learned potential, and not DFT, 7 runs (101 atoms): 60 to 201 s each on one shared H100.", "r²SCAN relaxations and elastic bands in our DFT code, for a guest in a void, 6 runs (101 atoms): 92 to 182 s each on one H200.", "searches for lower electronic states, and single points in r²SCAN, PBEsol and RPBE, in our DFT code, 6 runs (100 to 101 atoms): 59 to 181 s each on one H200.", "r²SCAN relaxations and elastic bands in our DFT code, for a guest in a void, 3 runs (101 atoms): 77 to 112 s each on one H100.", "a search for paths on the learned potential PET-MAD-S 1.6 (101 atoms): 3,693 s on 4 vCPUs (AMD EPYC 9755).", "searches for lower electronic states, and single points in r²SCAN, PBEsol and RPBE, in our DFT code (101 atoms): 171 s on one H100.", "r²SCAN relaxation of an element's crystal in our DFT code (1 atoms): 9 s on 8 vCPUs (AMD EPYC).", "PBEsol relaxation of an element's crystal in our DFT code (1 atoms): 7 s on 8 vCPUs (AMD EPYC).", "RPBE relaxation of an element's crystal in our DFT code (1 atoms): 7 s on 8 vCPUs (AMD EPYC).", "searches for lower electronic states, and single points in r²SCAN, PBEsol and RPBE, in our DFT code, 3 runs (100 atoms): 1,865 to 2,236 s each on 16 vCPUs (AMD EPYC)."]}